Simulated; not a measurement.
{"material": "amorphous Zn₇₀Zr₃₀ oxide", "nominal_atomic_percent": {"O": 56.52, "Zn": 30.43, "Zr": 13.04}, "how_its_cells_were_made": "The learned potential PET-MAD-S 1.6 cooled 6 melts of about 100 atoms (starting temperature 3200 to 4000 K) at 70 to 88 K/ps, with its pressure corrected to DFT's, to 45% of their starting temperature, and then to 300 K in a few ps. VASP, in r²SCAN+rVV10 without spin, then relaxed each glass's atoms and volume at 0 K. Springs kept the hot anions from pairing. So fast a quench leaves more disorder than a real glass has, and the composition may really crystallise or unmix.", "cells": 6, "density": {"method": "The volume that VASP's r²SCAN+rVV10 gave after the learned potential's quench.", "known_error": "It was 4% from the measured density (root mean square) in 45 oxide glasses and dense films.", "g_per_cm3": 5.5}, "thermal_conductivity": {"method": "Calculated by the harmonic theory of Allen and Feldman, in r²SCAN+rVV10 without spin, by our plane-wave PAW DFT code. That relaxed each cell's atoms again at its volume, to 0.003 eV/Å, and found its force constants by perturbation theory, at 500 eV and Γ. They were interpolated to 4×4×4 wavevectors, with the long-ranged forces of the Born charges. A mode's diffusivity sums its couplings to the others by the heat flux, and we gave that sum's delta function a Gaussian's standard deviation of 0.95 to 0.99 meV, which is four spacings of the lower half of the modes. The modes have Bose–Einstein statistics, and the structure is frozen at every temperature. Anharmonicity, the long free paths of sound waves, any electrons' heat and a film's interfaces are left out.", "known_error": "It usually reads low, and it failed its check on films. For about 55 bulk oxide glasses at room temperature, it gave a median 0.8 of the measured value, and 0.65 to 1.1 for eight in ten. About a quarter of those were measured as diffusivities, which we multiplied by our own heat capacities. For 19 oxide and nitride films the median was 0.8 too, but that range was 0.5 to 1.6, and it predicted the changes between one laboratory's films no better than assuming none. In–Zn and In–Ga–Zn oxides read 0.45 to 0.75, and no oxide of Hf or Zr could be checked. Other temperatures are nearly unchecked, and the cold values can be much lower still, as Si₃N₄'s was at 100 K.", "numerical_tests": "In tests on three to fourteen oxide cells each, other k-points, a higher cutoff or HSE06 moved the value at 300 K by under 2%. Twice the atoms moved Al₂O₃'s by 2%, and SiO₂'s by −1 ± 8%. VASP's force constants, with our own sum, agreed within 3% in two cells.", "at_300_k_w_per_m_k": 0.896, "its_standard_error_over_the_cells": 0.01, "by_cell_at_300_k_w_per_m_k": {"1": 0.913, "2": 0.879, "3": 0.872, "4": 0.855, "5": 0.914, "6": 0.941}, "thermal_diffusivity_at_300_k_mm2_per_s": 0.335, "by_temperature_w_per_m_k": {"100 K": 0.497, "150 K": 0.661, "200 K": 0.771, "250 K": 0.845, "300 K": 0.896, "400 K": 0.956, "500 K": 0.989, "600 K": 1.01}}, "minimum_thermal_conductivity": {"method": "Cahill and Pohl's formula, for comparison, with the speeds of sound from Voigt's averages of VASP's r²SCAN+rVV10 elastic constants. For those a learned potential proposed how the ions follow a strain.", "known_error": "For about 75 oxides and nitrides, the value at 300 K was a median 1.0 times the measured one, and 0.7 to 1.6 for eight in ten. Such cells' Young's moduli average about a fifth under the measured ones, so the speeds are probably a tenth low.", "longitudinal_and_transverse_speeds_km_per_s": [5.44, 2.69], "at_300_k_w_per_m_k": 0.99, "at_high_temperature_w_per_m_k": 1.1}, "thermodynamics": {"method": "Our harmonic sums over the same r²SCAN+rVV10 modes of our DFT code, at constant volume.", "known_error": "They weren't checked against measurements. They leave out anharmonicity, expansion, the glass transition and the configurational entropy.", "heat_capacity_j_per_g_k": {"100 K": 0.222, "150 K": 0.321, "200 K": 0.395, "250 K": 0.448, "300 K": 0.486, "400 K": 0.532, "500 K": 0.557, "600 K": 0.572}, "vibrational_entropy_at_300_k_j_per_k_and_mole_of_atoms": 22.4, "zero_point_energy_mev_per_atom": 60.4}, "vibrations": {"method": "Our sums over the same harmonic r²SCAN+rVV10 modes and Allen–Feldman diffusivities of our DFT code, with the cells pooled. A participation ratio is 1 where all atoms share a mode's energy equally.", "known_error": "They weren't checked against measurements. In four cells of various glasses, VASP's wavenumbers agreed within about 5 cm⁻¹ (root mean square). So small a cell describes the lowest band poorly, and overstates a localised mode's participation ratio.", "columns": ["per cent of the modes", "their mean diffusivity in mm²/s", "per cent of the conductivity at 300 K", "their mean participation ratio at Γ", "per cent of the infrared intensity at Γ, by the Born charges of every cell"], "by_wavenumber_per_cm": {"0 to 50": [1.9, 0.802, 5.7, 0.17, 0.3], "50 to 100": [9.7, 0.436, 15.7, 0.29, 1.1], "100 to 150": [12.8, 0.409, 19.1, 0.34, 2.0], "150 to 200": [9.4, 0.424, 14.2, 0.4, 3.7], "200 to 250": [8.6, 0.373, 11.0, 0.42, 6.7], "250 to 300": [8.3, 0.282, 7.6, 0.4, 9.6], "300 to 350": [7.0, 0.228, 4.9, 0.34, 14.1], "350 to 400": [6.6, 0.226, 4.3, 0.29, 16.2], "400 to 450": [7.1, 0.241, 4.6, 0.27, 16.9], "450 to 500": [6.6, 0.252, 4.1, 0.29, 10.8], "500 to 550": [6.2, 0.236, 3.4, 0.26, 6.8], "550 to 600": [5.4, 0.205, 2.3, 0.22, 4.6], "600 to 650": [4.2, 0.23, 1.8, 0.2, 2.9], "650 to 700": [3.1, 0.181, 1.0, 0.16, 1.9], "700 to 750": [1.8, 0.112, 0.3, 0.09, 1.5], "750 to 800": [1.1, 0.07, 0.1, 0.05, 0.9]}}, "dielectric_response": {"method": "Perturbation theory in r²SCAN+rVV10 by our DFT code, on a shifted 2×2×2 mesh, with the ions' part from the harmonic modes at Γ. One soft mode can dominate that part in a cell, so these are medians over every cell.", "known_error": "These weren't themselves checked against measurements. In 356 oxide cells both constants were a median 2% above those of a method in VASP, whose static constant erred by about 25% against measured oxides. That one was 1.6 to 1.8 times too high for five of nine films with much La or Zr, and only 0.4 to 0.6 of the four highest measured constants, those of Nb₂O₅, SrTa₂O₆, LaLuO₃ and a bismuth borate.", "electronic_dielectric_constant": 4.27, "static_dielectric_constant": 19.4, "mean_born_charges_e": {"O": -2.32, "Zn": 2.16, "Zr": 5.04}}, "run_times": ["r²SCAN+rVV10 relaxation, perturbation theory with a field and Allen–Feldman sums in our DFT code, 6 runs (99 to 101 atoms): 568 to 701 s each on 16 vCPUs (AMD EPYC)."]}